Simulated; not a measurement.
{"formula": "Pd3Ga7", "space_group": "Im-3m", "property": "Seebeck coefficient against doping and temperature", "of": {"carriers": "electrons"}, "method": {"name": "Boltzmann equation at a constant relaxation time, on r²SCAN's bands with spin–orbit coupling", "program": "The DFT code and BoltzTraP2 26.3.1", "known_error": "In our tests on six undoped semimetals at 300 K, it had the wrong sign in four, and missed the measured coefficients by 9 to 177 μV/K. In later tests with the DFT code on ScAs and WSi₂, whose bands overlap by over 1 eV, it had the right signs, and missed their small coefficients by up to 7 μV/K. Our only test on a doped crystal whose bands overlap by over 0.1 eV in r²SCAN was Cu₃SbSe₄, which is really a semiconductor, and there it missed measured coefficients by up to 340 μV/K."}, "notes": ["Each mass is that of one parabolic band with as many electrons and the same conductivity or Seebeck coefficient. Those are of the electrons alone, and count the undoped crystal's own among them.", "While one sign of carrier conducts, the coefficient depends on how the relaxation time changes with energy, and not on its length. The second set of values has scattering in proportion to the density of states, which in doped crystals missed measurements by more, nearly always falling short, and sometimes had the wrong sign. Among undoped semimetals it had the measured sign in CoSi, NbP, NbAs, TaAs and ScAs, but on r²SCAN's bands not in Fe₂VAl.", "Doping only moves the Fermi level in the static crystal's bands, which is crude at 10²¹ per cm³. Phonon drag and polarons are left out, and whether the crystal can be so doped or so heated isn't calculated."], "caution": "Some of these results are doubtful; see the notes after them.", "structure": {"cell": {"a": 8.78}, "sites": [["Pd", "12e", 0.3437, 0, 0], ["Ga", "12d", 0.25, 0, 0.5], ["Ga", "16f", 0.1638, 0.1638, 0.1638]], "relaxed_in": "r²SCAN", "starting_structure": "a calculated one from the Materials Project"}, "values": {"net_doping_per_cm3": [1e+18, 1e+19, 1e+20, 1e+21], "seebeck_coefficient_microvolt_per_K": {"300 K": [2, 2, 3, 3], "600 K": [3, 3, 3, 5], "900 K": [5, 5, 5, 7]}, "seebeck_coefficient_with_scattering_by_density_of_states_microvolt_per_K": {"300 K": [-5, -5, -5, -2], "600 K": [-9, -9, -9, -5], "900 K": [-13, -13, -13, -9]}, "conductivity_over_relaxation_time_1e18_per_ohm_m_s": {"300 K": [550, 550, 540, 530], "600 K": [540, 540, 540, 530], "900 K": [540, 540, 530, 520]}, "undoped_seebeck_coefficient_microvolt_per_K": {"300 K": 2, "600 K": 3, "900 K": 5}, "undoped_seebeck_coefficient_with_scattering_by_density_of_states_microvolt_per_K": {"300 K": -5, "600 K": -9, "900 K": -13}, "undoped_conductivity_over_relaxation_time_1e18_per_ohm_m_s": {"300 K": 550, "600 K": 540, "900 K": 540}, "undoped_carriers_of_each_sign_per_cm3": {"300 K": 2.6e+21, "600 K": 2.7e+21, "900 K": 2.7e+21}, "fermi_level_above_the_conduction_band_bottom_eV": {"300 K": [0.7, 0.7, 0.71, 0.79], "600 K": [0.7, 0.7, 0.71, 0.79], "900 K": [0.71, 0.71, 0.72, 0.8]}, "conductivity_mass_in_electron_masses": {"300 K": [0.24, 0.24, 0.24, 0.26], "600 K": [0.24, 0.24, 0.25, 0.27], "900 K": [0.25, 0.25, 0.25, 0.27]}, "seebeck_mass_in_electron_masses": {"300 K": [0.42, 0.42, 0.38, 0.44], "600 K": [0.5, 0.5, 0.49, 0.4], "900 K": [0.48, 0.48, 0.47, 0.38]}, "overlap_of_these_bands_eV": 1.9}, "ground_state": {"method": "r²SCAN", "program": "dft", "energy_above_hull_meV_per_atom": 0, "magnetic_order": "none"}, "notes_on_the_results": {"notes": ["The undoped crystal's own electrons and holes change the coefficient by 10 μV/K or more up to 10²¹ per cm³ at 300 K, up to 10²¹ at 600 K and up to 10²¹ at 900 K, and the second set's often at heavier doping and lower temperature too. Those values, of which some even have their sign reversed, hang on the overlap, and on giving electrons and holes the same relaxation time. HSE06 gives these bands no gap.", "The bands have an overlap of 1.90 eV, against an overlap of 1.85 eV without spin–orbit coupling. A narrow gap or an overlap can change much with the method, and these results with it.", "Within 0.3 eV of their bottom, the conduction bands have minima at a point near k = (0.67, 0.33, 0.33) (8 valleys), at a point near k = (0.83, 0.15, 0.15) (8 valleys, 0.07 eV higher), at a point near k = (0.7, 0, 0) (6 valleys, 0.20 eV higher) and at P (2 valleys, 0.20 eV higher). Here k is in the reciprocal axes of the conventional cell. Valleys with a barrier of under 15 meV between them count as one.", "BoltzTraP2 interpolated the bands from 510 k-points that symmetry leaves distinct, and misses further points in and around the overlap by about 7 meV.", "If the real crystal has a gap, even HSE06 may leave it too narrow or closed, since the structure was relaxed without one, which can move the bonds that set it.", "The undoped values hang on the overlap, and the coefficient above all on the assumption that electrons and holes have the same relaxation time. At 300, 600 and 900 K the two sets disagree even in its sign, so the bands alone don't settle it.", "No doping that was calculated gives the coefficient the carriers' own sign, so they have no power factor."]}, "run_times": {"this_property": ["r²SCAN+SOC single point with band energies, 6 runs (20 atoms, 6×6×6 k-mesh): from 31 s (bands at 10 k-points) to 2.0 min (bands at 127 k-points) on 16 vCPUs (AMD EPYC), summing to 9.2 min.", "BoltzTraP2, band interpolation and Boltzmann transport (20 atoms, 22 bands, 510 irreducible k-points): 10 s on 4 vCPUs (Intel Xeon).", "BoltzTraP2, band interpolation and search for valleys (20 atoms, 22 bands, 510 irreducible k-points): 7 s on 4 vCPUs (Intel Xeon).", "Together these used 2.5 vCPU-hours."]}}